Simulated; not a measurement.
{"formula": "Ta6Rh5Ir", "space_group": "Immm", "property": "optical response and colour of a metal", "method": {"name": "r²SCAN", "program": "dft", "known_error": "In our tests on 21 metals, its reflectance near 633 nm missed the measured one by 4 percentage points in the median, but by 19 to 28 in copper, TiN and AuAl₂, and in an earlier test by 38 in VN."}, "notes": ["The spectrum is that of independent particles, without local fields or spin–orbit coupling. The free electrons' damping isn't calculated, but taken as 0.1 eV. The transitions between bands are smeared by 0.1 eV, and their lifetimes, which would smooth peaks and dips, are left out.", "A reflectance is a flat surface's at normal incidence, and the colour is that of its mirror reflection in daylight. They and ε are means over polarisations. The film is free-standing and has that mean ε, and the sunlight is AM1.5G. The sphere is far smaller than the wavelength, and a value for a range is a mean over photon energy. The dip is the lowest clear local minimum from 390 to 750 nm, and its place is only rough.", "The lowest plasmon is taken as the first energy at which ε₁ rises through zero with an ε₂ under 2, or under 5 if that zero is sharp. The strongest peak of energy loss can lie far higher. Over 8 eV ε₁ often grazes zero, so the plasmon can be many eV wide, and another zero could have counted. Its energy hasn't been tested against measurement."], "values": {"unscreened_plasma_energy_of_free_electrons_eV": 6.85, "least_unscreened_plasma_energy_over_polarisations_eV": 6.33, "polarisation_of_plasmon_and_onset": "along a", "lowest_plasmon_eV": 14.41, "interband_onset_eV": null, "reflectance_percent": {"450 nm": 57, "550 nm": 57, "633 nm": 50, "650 nm": 49}, "permittivity_at_633_nm": {"ε1": 9.6, "ε2": 22}, "dip_in_reflectance": {"wavelength_nm": 720, "reflectance_percent": 47}, "interband_ε2": {"0.5 eV": 44, "0.75 eV": 23, "1 eV": 17, "1.25 eV": 13, "1.5 eV": 13, "2 eV": 23, "3 eV": 21, "5 eV": 13}, "colour_CIELAB": {"L*": 79, "a*": -4, "b*": -2, "C*": 5}, "sunlight_absorbed_by_an_opaque_piece_percent": 36, "daylight_through_a_10_nm_film_percent": 15, "width_of_hyperbolic_range_eV": 0.0, "absorption_of_a_small_sphere_in_water_um2_per_um3": {"400 to 700 nm": 10, "700 to 1350 nm": 6.7}, "mean_interband_ε2_from_800_to_2500_nm": 20}, "structure": {"cell": {"a": 4.041, "b": 7.663, "c": 12.125}, "sites": [["Ta", "4g", 0, 0.2503, 0], ["Ta", "8l", 0, 0.25, 0.3335], ["Rh", "2b", 0, 0.5, 0.5], ["Rh", "4i", 0, 0, 0.1665], ["Rh", "4j", 0.5, 0, 0.3323], ["Ir", "2c", 0.5, 0.5, 0]], "relaxed_in": "r²SCAN", "starting_structure": "a calculated one from the Alexandria database"}, "ground_state": {"method": "r²SCAN", "program": "dft", "energy_above_hull_meV_per_atom": 54, "magnetic_order": "none"}, "notes_on_the_results": {"notes": ["The free electrons' plasma energy is 6.85 eV (7.2 along a, 6.3 along b and 7.0 along c). The plasmon is given for light polarised along a, where the crystal conducts best. That polarisation's ε₁ first rises through zero at 1.54 eV, but with an ε₂ of 18 that is too damped to count as a plasmon. The lowest zero that is sharp, or has little loss, is the plasmon at 14.41 eV.", "Up to 8 eV, the mean ε₂ of the transitions between bands has a local peak of 30 at 2.3 eV. For light polarised along a, the ε₂ of the transitions between bands is already over 1 at 0.3 eV, the lowest energy that is looked at, so no onset is given. A clear window, in which it stays under 1 just above the plasmon, is looked for only where the plasmon lies under 5 eV.", "At 633 nm, by axis, ε is 11 + 27i along a, 6.4 + 14i along b and 11 + 27i along c. Depending on the polarisation, it reflects 54% along a, 42% along b and 54% along c, a contrast of 12 points.", "Between 0.5 and 5 eV, a small sphere of it in water absorbs with its most prominent peak at 1.54 eV, where its cross-section for each volume is 12 μm² per μm³ and ε is −4.3 + 9.2i for the polarisation that absorbs most. By 5 eV that cross-section has risen further, to 43. The sphere's plasmon needs ε₁ near −3.5 and a small ε₂.", "From 3.32 eV to 4.90 eV, ε₁ is negative for one polarisation and positive for another, and that is the widest of several such stretches. But to count as hyperbolic it has to be larger in size than ε₂ in both, and no such range is 0.05 eV wide. Within that stretch it comes nearest at 3.92 eV, where ε is −5.0 + 14i along a, 5.1 + 13i along b and −5.1 + 13i along c."]}, "run_times": {"this_property": ["r²SCAN single point with independent-particle optics (12 atoms, 324 k-points, 162-point k-mesh for the optics, 210 bands, k·p interpolation between the k-points): 3.0 min on 4 vCPUs (Intel Xeon)."]}}